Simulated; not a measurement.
{"formula": "C12H18Br2N2O2", "space_group": "P-1", "property": "effective masses", "method": {"name": "r²SCAN+rVV10 without spin–orbit coupling or phonons, as the bare bands' conductivity masses, averaged over each edge's carriers at 300 K", "program": "The DFT code and BoltzTraP2 26.3.1"}, "notes": ["A carrier's mass is the harmonic mean over directions.", "The distance to the next band is the least at one k-point, among the states within 0.1 eV of the edge.", "A density-of-states mass gives the effective density of states at 300 K, and can lie under the conductivity mass where a band isn't parabolic.", "Values are capped at 50 mₑ. A heavier mass is only rough, and the interpolation's noise can make it far too light.", "Coordinates of k are in the reciprocal axes of the conventional cell."], "caution": "Some of these results are doubtful; see the notes after them.", "structure": {"cell": {"a": 7.012, "b": 9.943, "c": 11.174, "alpha": 107.37, "beta": 99.19, "gamma": 94.09}, "sites": [["C", "2i", 0.0122, 0.2139, 0.3024], ["C", "2i", 0.0242, 0.0743, 0.3027], ["C", "2i", 0.0465, 0.1863, 0.811], ["C", "2i", 0.0709, 0.0474, 0.8081], ["C", "2i", 0.1018, 0.3255, 0.4074], ["C", "2i", 0.1329, 0.0549, 0.4114], ["C", "2i", 0.1251, 0.2983, 0.9187], ["C", "2i", 0.1864, 0.0283, 0.915], ["C", "2i", 0.2171, 0.1702, 0.5147], ["C", "2i", 0.264, 0.1438, 0.02], ["C", "2i", 0.2728, 0.4238, 0.6275], ["C", "2i", 0.2943, 0.3966, 0.1375], ["H", "2i", 0.0387, 0.7886, 0.2676], ["H", "2i", 0.0685, 0.7608, 0.7777], ["H", "2i", 0.1001, 0.4358, 0.4115], ["H", "2i", 0.11, 0.4081, 0.9265], ["H", "2i", 0.1544, 0.9506, 0.4189], ["H", "2i", 0.165, 0.4314, 0.1746], ["H", "2i", 0.1557, 0.4449, 0.6817], ["H", "2i", 0.2181, 0.9244, 0.9189], ["H", "2i", 0.2988, 0.1608, 0.6022], ["H", "2i", 0.3159, 0.5163, 0.6002], ["H", "2i", 0.3533, 0.136, 0.106], ["H", "2i", 0.3685, 0.4822, 0.1134], ["H", "2i", 0.3914, 0.3626, 0.2056], ["H", "2i", 0.3961, 0.3963, 0.6836], ["H", "2i", 0.3934, 0.7935, 0.2896], ["H", "2i", 0.4104, 0.786, 0.1512], ["H", "2i", 0.4223, 0.8222, 0.6404], ["H", "2i", 0.4953, 0.0265, 0.2691], ["O", "2i", 0.4698, 0.8356, 0.2409], ["O", "2i", 0.4894, 0.8737, 0.727], ["N", "2i", 0.2003, 0.3031, 0.5117], ["N", "2i", 0.2298, 0.2757, 0.021], ["Br", "2i", 0.2572, 0.6652, 0.9471], ["Br", "2i", 0.2658, 0.6928, 0.4272]], "relaxed_in": "r²SCAN+rVV10", "starting_structure": "a measured one from the Crystallography Open Database"}, "values": {"electron_mass_mₑ": 24, "electron_masses_by_direction_mₑ": {"at 15° from the normal to the ab plane": 12, "at 18° from b": 26, "at 26° from a": "over 50"}, "electron_density_of_states_mass_mₑ": 11, "effective_density_of_conduction_states_at_300_K_per_cm3": 9e+20, "conduction_bottom_at": "zone-boundary point k = (0.5, 0, −0.5)", "distance_to_the_next_conduction_band_eV": 0.07, "hole_mass_mₑ": 15, "hole_masses_by_direction_mₑ": {"at 20° from a": 6.3, "at 12° from [110]": 30, "normal to the ab plane": "over 50"}, "hole_density_of_states_mass_mₑ": 12, "effective_density_of_valence_states_at_300_K_per_cm3": 1.1e+21, "valence_top_at": "Γ", "distance_to_the_next_valence_band_eV": 0.0}, "ground_state": {"method": "r²SCAN+rVV10", "program": "dft", "energy_above_hull_meV_per_atom": 173, "magnetic_order": "none"}, "notes_on_the_results": {"notes": ["Electrons, whose edge lies at the zone-boundary point k = (0.5, 0, −0.5): 12.5 mₑ at 15° from the normal to the ab plane, 26.5 at 18° from b and 110 at 26° from a, with a harmonic mean of 23.7. Their density-of-states mass, with all bands and valleys, is 10.9 mₑ. At the edge's own wavevector, the next band lies 0.12 eV higher. Among the states within 0.1 eV of the edge, that vertical distance falls to about 0.07 eV.", "Holes, whose edge lies at Γ: 6.29 mₑ at 20° from a, 29.6 at 12° from [110] and 280 normal to the ab plane, with a harmonic mean of 15.3. Their density-of-states mass, with all bands and valleys, is 12.3 mₑ. At the edge's own wavevector, the next band lies 0.06 eV lower. Among the states within 0.1 eV of the edge, that vertical distance falls to zero.", "With spin–orbit coupling the valence top is at a point near k = (0.13, 0.33, −0.04), so the holes' masses may differ from these.", "The remaining notes are on the crystal's structure and ground state.", "In our tests on crystals of molecules, so narrow a gap in r²SCAN+rVV10 was typically 25 to 40% narrower than HSE06's, which may itself be too narrow."], "on_the_method": {"known_error": "We have no test on crystals of molecules or on bands as narrow as its electrons' and holes', whose masses depend strongly on the functional, and whose real carriers often hop as small polarons."}}, "run_times": {"this_property": ["r²SCAN+rVV10 single point with band energies, 5 runs (72 atoms, 18 k-points): from 18 s (bands at 14 k-points) to 2.4 min (bands at 320 k-points) on 16 vCPUs (Intel Xeon), summing to 6.2 min.", "BoltzTraP2, band interpolation and Boltzmann transport (72 atoms, 10 bands, 204 irreducible k-points): 6 s on 4 vCPUs (AMD EPYC).", "Together these used 1.7 vCPU-hours."]}}